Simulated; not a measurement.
{"formula": "YbGa4", "space_group": "C2/m", "property": "phonon spectrum", "method": {"name": "harmonic phonons by finite displacements in r²SCAN", "program": "The DFT code for the forces and phonopy 4.13 for the interpolation, with our own scripts for the force constants and sums", "known_error": "In our tests on crystals that r²SCAN makes metals without moments, the entropy at 298 K was typically 2% from the measured one and at worst 13% too low (13 crystals), the highest optical frequency at Γ, without any longitudinal shift, typically 4% and at worst 14% (14), and the zone's boundary wasn't tested."}, "notes": ["The force constants are from frozen waves at 9 distinct wavevectors, on a superlattice that is at least 12 Å across.", "The electrons are smeared by 0.15 eV, which weakens any anomaly that comes from the Fermi surface.", "The sums over the modes are given whether or not the crystal survives to each temperature, and leave out anharmonicity, thermal expansion and the electrons' part.", "The k-points can move a metal's low modes far: in our tests a denser mesh raised one by half in one metal, and made a large imaginary one real in another.", "An instability that the Fermi surface causes between the calculated wavevectors could be missed, as could a weak one to a uniform strain.", "The Debye temperature is that of a Debye spectrum with the same mean frequency, and can lie far from the usual one, which rests on the sound waves.", "The dispersion's lines are in the reciprocal axes of the conventional cell, and run from Γ up to the wave that doubles the primitive cell. A point with * is interpolated, which is least sure for the lowest branches, and can make a real mode imaginary.", "Wavevectors q are in the reciprocal axes of the conventional cell.", "The values leave out spin–orbit coupling.", "The remaining notes are on the crystal's structure and ground state.", "r²SCAN binds trivalent Yb too weakly, by about 0.6 eV for each Yb atom beyond its usual error, and divalent YbCl₂ by 0.4, in our tests against measurement. It also puts Yb's filled 4f levels too high, which narrows the gap of a compound of divalent Yb or closes it."], "values": {"has_imaginary_modes": false, "highest_frequency_cm-1": 263, "optical_frequencies_at_gamma_cm-1": [30, 50, 65, 71, 72, 137, 174, 175, 200, 204, 206, 260], "frequencies_at_zone_boundary_cm-1": {"q = (0, 0, 1/2)": [26, 26, 57, 57, 61, 73, 80, 130, 137, 152, 172, 174, 205, 211, 256], "q = (1, 0, 0)": [39, 50, 62, 74, 76, 83, 119, 119, 156, 159, 167, 192, 195, 204, 263], "q = (1, 0, 1/2)": [46, 50, 62, 74, 82, 84, 117, 119, 143, 158, 168, 189, 196, 213, 262], "q = (1/2, 1/2, 0)": [47, 57, 57, 59, 69, 71, 102, 118, 132, 171, 182, 190, 197, 201, 260], "q = (1/2, 1/2, 1/2)": [49, 52, 53, 63, 65, 74, 101, 110, 147, 178, 183, 189, 196, 197, 258]}, "dispersion_cm-1": {"(ζ, 0, 0)": {"ζ = 0": [0, 0, 0, 30, 50, 65, 71, 72, 137, 174, 175, 200, 204, 206, 260], "ζ = 1/4*": [18, 22, 48, 60, 63, 70, 72, 83, 131, 174, 181, 193, 200, 204, 260], "ζ = 1/2*": [34, 40, 60, 71, 75, 88, 95, 117, 125, 164, 184, 193, 193, 201, 262], "ζ = 3/4*": [40, 56, 62, 72, 79, 80, 113, 123, 146, 158, 172, 192, 195, 202, 262], "ζ = 1": [39, 50, 62, 74, 76, 83, 119, 119, 156, 159, 167, 192, 195, 204, 263]}, "(0, ζ, 0)": {"ζ = 0": [0, 0, 0, 30, 50, 65, 71, 72, 137, 174, 175, 200, 204, 206, 260], "ζ = 1/4*": [22, 27, 49, 51, 64, 68, 73, 75, 131, 176, 180, 195, 203, 206, 258], "ζ = 1/2*": [37, 47, 59, 64, 75, 79, 96, 104, 123, 172, 188, 191, 195, 206, 258], "ζ = 3/4*": [40, 49, 63, 69, 75, 86, 114, 119, 137, 162, 182, 190, 194, 205, 261], "ζ = 1": [39, 50, 62, 74, 76, 83, 119, 119, 156, 159, 167, 192, 195, 204, 263]}, "(0, 0, ζ)": {"ζ = 0": [0, 0, 0, 30, 50, 65, 71, 72, 137, 174, 175, 200, 204, 206, 260], "ζ = 1/8*": [8, 10, 30, 35, 50, 70, 72, 73, 137, 173, 175, 195, 204, 207, 259], "ζ = 1/4*": [17, 19, 46, 49, 54, 72, 72, 89, 137, 173, 175, 183, 205, 209, 258], "ζ = 3/8*": [23, 24, 54, 54, 61, 72, 77, 112, 137, 166, 173, 174, 205, 210, 257], "ζ = 1/2": [26, 26, 57, 57, 61, 73, 80, 130, 137, 152, 172, 174, 205, 211, 256]}}, "density_of_states": {"bin_width_cm-1": 20, "percent_of_modes": [0, 3, 14, 20, 6, 7, 7, 3, 8, 17, 7, 0, 5, 2]}, "mean_frequency_cm-1": 127, "mean_frequency_by_element_cm-1": {"Yb": 59, "Ga": 144}, "debye_temperature_of_the_mean_frequency_K": 243, "widest_gap_cm-1": 43, "branch_groups": [{"branches": 14, "range_cm-1": [0, 213], "kinetic_energy_percent": {"Ga": 79, "Yb": 21}}, {"branches": 1, "range_cm-1": [256, 263], "kinetic_energy_percent": {"Ga": 100}}], "zero_point_energy_meV_per_atom": 23.6, "vibrational_free_energy_meV_per_atom": {"50 K": 22, "100 K": 16, "200 K": -11, "298 K": -49, "600 K": -209, "1000 K": -481}, "vibrational_entropy_J_per_K_mol_atoms": {"50 K": 7.3, "100 K": 17.7, "200 K": 32.3, "298 K": 41.7, "600 K": 58.8, "1000 K": 71.4}, "isochoric_heat_capacity_J_per_K_mol_atoms": {"50 K": 11.2, "100 K": 18.6, "200 K": 22.9, "298 K": 24.0, "600 K": 24.7, "1000 K": 24.9}, "isochoric_specific_heat_at_298_K_J_per_g_K": 0.265, "mean_on_site_force_constant_N_per_m": {"Yb": 39, "Ga": 101}, "rms_displacement_along_one_axis_at_298_K_Å": {"Yb": 0.132, "Ga": 0.118}, "rms_displacement_along_one_axis_at_0_K_Å": {"Yb": 0.043, "Ga": 0.047}, "rms_displacement_by_axis_at_298_K_Å": {"Yb": {"a": 0.127, "b": 0.128, "c": 0.131}, "Ga": {"a": 0.125, "b": 0.122, "c": 0.108}}}, "structure": {"cell": {"a": 6.074, "b": 6.045, "c": 6.025, "beta": 119.03}, "sites": [["Yb", "2a", 0, 0, 0], ["Ga", "4h", 0, 0.2313, 0.5], ["Ga", "4i", 0.4056, 0, 0.7702]], "relaxed_in": "r²SCAN", "starting_structure": "a measured one from the Crystallography Open Database"}, "ground_state": {"method": "r²SCAN", "program": "dft", "energy_above_hull_meV_per_atom": 0, "magnetic_order": "none"}, "notes_on_the_results": {"notes": ["The zone's boundary is listed only where a wave doubles the cell. The softest mode there has 59% of its kinetic energy on Yb and 41% on Ga. Yb moves furthest.", "The remaining notes are on the crystal's structure and ground state.", "Spin–orbit coupling takes the ground state's density of states at the Fermi level from 0.24 to 0.37 per eV per atom."]}, "run_times": {"this_property": ["r²SCAN single point, 65 runs: from 16 s (5 atoms, 960 k-points) to 2.9 min (20 atoms, 240 k-points) on 16 vCPUs, summing to 61 min.", "phonopy, phonon spectrum and thermal properties from given force constants (5 atoms): 1 s on 4 vCPUs (Intel Xeon).", "phonopy, phonon density of states from given force constants (5 atoms): 1 s on 4 vCPUs (Intel Xeon).", "phonopy, phonon dispersion from given force constants (5 atoms): 1 s on 4 vCPUs (Intel Xeon).", "Together these used 16 vCPU-hours."]}}